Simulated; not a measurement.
{"formula": "MnSi", "space_group": "P2_13", "property": "relaxed structure and ground state", "method": {"name": "rVV10", "program": "VASP 6.6.1", "in_general": "The crystal is relaxed with density functional theory in VASP, a plane-wave PAW code, using rVV10, a nonlocal van der Waals functional, with spin. DFT starts from a learned potential's guess (PET-MAD or PET-OMat) where that lies near the starting structure, and from the starting structure too where the guess goes far. A few collinear magnetic orders are tried wherever a moment survives, and the relaxation keeps the starting symmetry unless such an order lowers it. All this is at 0 K, for perfectly ordered crystals, without zero-point energy, spin–orbit coupling or a Hubbard U. VASP gives the energies, forces and stresses, and our own optimiser moves the atoms and the cell, with the stress corrected for the finite cutoff.", "caveats": ["This functional's exchange is a GGA's, which makes a magnetic insulator's gap far too narrow, or closes it. In our test rev-vdW-DF2 gave NiCl₂ 1.0 eV, where HSE06 gave 4.2."]}, "notes": ["This functional's exchange is a GGA's, which makes a magnetic insulator's gap far too narrow, or closes it. In our test rev-vdW-DF2 gave NiCl₂ 1.0 eV, where HSE06 gave 4.2."], "values": {"volume_Å3_per_atom": 11.65, "density_g_per_cm3": 5.92, "formation_energy_eV_per_atom": -0.372, "band_gap_eV": 0.0, "magnetic_order": "ferromagnetic", "net_spin_moment_μB_per_formula_unit": 0.96, "largest_atomic_spin_moment_μB": 0.97}, "structure": {"cell": {"a": 4.533}, "sites": [["Mn", "4a", 0.1132, 0.1132, 0.1132], ["Si", "4a", 0.4047, 0.4047, 0.4047]], "relaxed_in": "rVV10", "starting_structure": "a measured one from the Crystallography Open Database", "before_relaxation": {"space_group": "P2_13", "cell": {"a": 4.556}, "sites": [["Mn", "4a", 0.1119, 0.1119, 0.1119], ["Si", "4a", 0.4038, 0.4038, 0.4038]]}}, "measured": ["Measured at an unlisted temperature: a = 4.556 Å (Jørgensen and Rasmussen, Powder Diffraction, 1991; COD 9013972). The relaxed volume is 1.5% smaller. In the measured cell, the relaxed fractional coordinates put every atom within 0.01 Å of its measured place."], "notes_on_the_results": {"notes": ["Relaxed MnSi: space group P2_13, 8 atoms in the primitive cell, 11.65 Å³ per atom, 5.92 g/cm³", "Neighbours: Mn has 7 Si (1 at 2.29, 3 at 2.38 and 3 at 2.53 Å) and 6 Mn at 2.78 Å. Si has 7 Mn (1 at 2.29, 3 at 2.38 and 3 at 2.53 Å). The shortest Si–Si distance is 2.80 Å.", "Formation energy: −0.372 eV per atom, from antiferromagnetic γ-Mn (space group I4/mmm, not its usual form) and Si (space group Fd-3m).", "Magnetism: ferromagnetic, with a net moment of 0.96 μB per formula unit (μ₀M = 0.481 T). The moments within atomic spheres, whose radii are about 0.4 of each atom's shortest bond and so grow with it, are Mn 0.97, Si −0.03 μB.", "This is the lowest state found from 14 collinear starts. On the structure relaxed from parallel spins, rougher runs with fewer k-points give the states these energies in meV per Mn, by the share of Mn–Mn pairs that are opposed: parallel, 0; 1/3 at 2.78 Å, 2/3 at 4.13 Å and 2/3 at 4.36 Å, +28; 1/3 at 2.78 Å, 1/3 at 4.13 Å and 2/3 at 4.36 Å (0.4 to 1.0 μB on Mn), +30; half at 2.78 Å, half at 4.13 Å and half at 4.36 Å (0.7 μB on Mn), +31. With each relaxed and with the full k-points, the best other state lies 25 meV per Mn higher. The list leaves out further states, from +32 up.", "Band gap (rVV10): none, so it is a metal. The density of states at the Fermi level, averaged over about 0.1 eV, is 0.62 per eV per atom. Its spin polarisation is 50%, in favour of the minority spin. It is on the verge of being a half-metal, and isn't counted as one: the majority spin has a gap of 0.29 eV, with the Fermi level within 0.05 eV of its lower edge."]}, "run_times": {"this_calculation": ["VASP, rVV10 single point, 10 runs (8 atoms): from 19 s (250 k-points, light settings) to 16 min (256 k-points, spin-polarised, light settings) on 16 vCPUs, summing to 26 min.", "VASP, rVV10 single point, 11 runs (16 atoms, spin-polarised): from 2.0 min to 4.6 min (both of those: 128 k-points, light settings) on 32 vCPUs, summing to 38 min.", "The learned potential PET-OMat, finite-difference Hessian to precondition DFT's relaxation, 4 runs: from 7 s to 14 s (both of those: 8 atoms) on 4 vCPUs, summing to 46 s.", "VASP, rVV10 relaxation, 2 runs (8 atoms, 250 k-points, spin-polarised): 2.2 min (3 steps) and 3.6 min (5 steps) on 16 vCPUs.", "VASP, rVV10 relaxation, 2 runs (16 atoms, spin-polarised): 3.4 min (120 k-points, 3 steps) and 3.8 min (5×5×5 k-mesh, 4 steps) on 32 vCPUs (AMD EPYC).", "VASP, rVV10 single point with band energies (8 atoms, 432 k-points, bands at 103 k-points, spin-polarised): 2.3 min on 16 vCPUs (AMD EPYC).", "Together these used 33 vCPU-hours."]}}